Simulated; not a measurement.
{"formula": "Rb2Li2CeSe4", "space_group": "C2/m", "property": "band gap", "method": {"name": "HSE06, without phonons or spin–orbit coupling, but for the values that name the coupling", "program": "dft", "known_error": "In our three tests on gaps that end in an empty f level, HSE06 without spin–orbit coupling lay 0 to 1.1 eV above the measured optical gap."}, "notes": ["The change that spin–orbit coupling makes to the gap is from HSE06 made self-consistent with it.", "Coordinates of k are in the reciprocal axes of the conventional cell.", "The remaining notes are on the crystal's structure and ground state.", "r²SCAN leaves the 4f electron of trivalent Ce at the Fermi level, which can make an insulator a metal. A partly filled 4f shell has several states in r²SCAN, and a calculation can end in one that is up to 0.1 eV per atom above the lowest."], "caution": "The crystal's structure or ground state is in some doubt; see the notes after the results.", "structure": {"cell": {"a": 15.489, "b": 4.296, "c": 7.879, "beta": 109.68}, "sites": [["Rb", "4i", 0.1378, 0, 0.5634], ["Li", "4i", 0.3185, 0, 0.0115], ["Ce", "2a", 0, 0, 0], ["Se", "4i", 0.1944, 0, 0.1661], ["Se", "4i", 0.4834, 0, 0.2312]], "relaxed_in": "r²SCAN+rVV10", "starting_structure": "a calculated one from the Alexandria database"}, "values": {"band_gap_eV": 1.83, "gap_type": "indirect", "valence_top_at": "zone-boundary point k = (1, 0, −0.5)", "conduction_bottom_at": "zone-boundary point k = (0.5, 0.5, −0.5)", "least_direct_gap_eV": 2.09, "least_direct_gap_at": "zone-boundary point k = (1, 0, 0)", "band_gap_with_spin_orbit_eV": 1.73, "least_direct_gap_with_spin_orbit_eV": 1.93}, "ground_state": {"method": "r²SCAN+rVV10", "program": "dft", "energy_above_hull_meV_per_atom": 0, "band_gap_eV": 1.08, "magnetic_order": "none"}, "notes_on_the_results": {"notes": ["The remaining notes are on the crystal's structure and ground state.", "Its Ce comes out tetravalent, with no moment, which is doubtful in a compound without N, O, F or Cl: in our tests Ce was trivalent in all 30 such compounds that had a gap and a measured structure, though most of their formulas ask for that. So the real crystal, if it exists, may have moments on Ce, and then a narrower gap or none, whatever the method's usual error."]}, "run_times": {"this_property": ["HSE06 single point with band energies, 2 runs (9 atoms): 2.7 min (30 k-points, bands at 5 k-points) and 3.5 min (80 k-points, bands at 4 k-points) on 16 vCPUs.", "r²SCAN+SOC single point with band energies (9 atoms, 24 k-points, with a search for the band edges over many further k-points): 7 s on 16 vCPUs (AMD EPYC).", "HSE06+SOC single point with band energies (9 atoms, 30 k-points, bands at 4 k-points): 8.5 min on 16 vCPUs (AMD EPYC).", "r²SCAN single point, 2 runs (9 atoms): 12 s (36 k-points) and 21 s (160 k-points) on 4 vCPUs (Intel Xeon).", "r²SCAN single point with band energies, 2 runs (9 atoms, 36 k-points): 11 s (bands at 24 k-points) and 14 s (bands at 88 k-points) on 4 vCPUs.", "Together these used 4.0 vCPU-hours."]}}